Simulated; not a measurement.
{"formula": "NaMnO2", "space_group": "C2/m", "property": "lattice thermal conductivity", "of": {"temperature_K": 600}, "method": {"name": "the phonons' Boltzmann equation with three-phonon, four-phonon and isotope scattering but none by spins, and wave-like tunnelling between branches, on forces from r²SCAN+U", "program": "The DFT code, phono3py 4.13 and FourPhonon 1.3, with our own scripts for the force constants", "known_error": "In our test of r²SCAN near 300 K on 7 crystals with such strongly damped phonons, it was typically a factor of 1.4 from the measured value, and mostly too low. None of those was a metal or a magnet, or held hydrogen."}, "notes": ["The conductivity is a mean over directions, for the perfect lattice as it is at 0 K, whether or not that survives to this temperature.", "The force constants were fitted to the forces in 140 randomly displaced supercells, with Born charges found by perturbation theory with PBEsol+U, on the crystal as relaxed in that, with a U of 3.9 eV on Mn.", "The strongest bonds set the cubic forces' share, which says little of a loosely held atom.", "The carriers' medians are weighted by the heat that each mode carries, and that of the free path needn't be the product of the other two. These medians follow whichever modes still carry the heat, so more scattering can raise them.", "The carriers' speed along a direction is only its part that way, and the figures that name no direction are of the mean.", "Branches are counted from the lowest at each wavevector.", "The phonons' mesh has 3,762 wavevectors, and a listed mode's share of the heat is that of all its equivalent wavevectors together. The modes nearest Γ also stand for the longer waves that the mesh misses, so their shares, and those of the lowest frequencies, depend on the mesh. The four-phonon rates are sampled at random, so the lifetime and share of a mode that is scattered mostly that way can be far off.", "Tunnelling between branches is in the conductivity, and is left out of the shares of the heat and of the medians.", "The heat capacity and the diffusivity too are the vibrations' alone.", "Wavevectors q are in the reciprocal axes of the conventional cell.", "The remaining notes are on the crystal's structure and ground state.", "In our tests on oxides, the gap in r²SCAN with a U missed measured ones by 0.5 eV on average, and was about as often too wide as too narrow.", "r²SCAN+U can choose the wrong magnetic order, or give one to a crystal that really has none."], "caution": "Some of these results are doubtful; see the notes after them.", "structure": {"cell": {"a": 5.675, "b": 2.867, "c": 5.774, "beta": 113.26}, "sites": [["Na", "2a", 0, 0, 0], ["Mn", "2d", 0, 0.5, 0.5], ["O", "4i", 0.2059, 0, 0.7061]], "relaxed_in": "r²SCAN+U (U = 1.7 eV on Mn)", "starting_structure": "a measured one from the Crystallography Open Database"}, "values": {"conductivity_W_per_m_K": 6.5, "conductivity_by_axis_W_per_m_K": {"a": 3.6, "b": 13, "c": 2.9}, "principal_conductivities_W_per_m_K": [2.9, 3.9, 13], "isotopically_pure_conductivity_W_per_m_K": 6.5, "conductivity_in_100_nm_grains_W_per_m_K": 5.6, "conductivity_by_axis_within_one_100_nm_grain_W_per_m_K": {"a": 3.2, "b": 11, "c": 2.3}, "frequency_below_which_heat_is_carried_in_100_nm_grains_cm-1": {"50%": 178, "90%": 482}, "percent_of_heat_by_the_lowest_three_branches_in_100_nm_grains": 62, "lattice_thermal_diffusivity_mm2_per_s": 1.8, "isochoric_heat_capacity_MJ_per_m3_K": 3.6, "heat_carriers": {"median_free_path_nm": 6.4, "median_speed_km_per_s": 3.9, "median_lifetime_ps": 1.6, "percent_of_heat_capacity_that_carries_half_the_heat": 3.4}, "heat_carriers_along_the_best_direction": {"median_speed_km_per_s": 3.7, "median_lifetime_ps": 1.4, "percent_of_heat_capacity_that_carries_half_the_heat": 3.0}, "heat_carriers_along_the_worst_direction": {"median_speed_km_per_s": 2.4, "median_lifetime_ps": 2.5, "percent_of_heat_capacity_that_carries_half_the_heat": 0.62}, "frequency_below_which_heat_is_carried_cm-1": {"50%": 158, "90%": 451}, "percent_of_heat_by_frequency_cm-1": {"0 to 100": 31, "100 to 200": 36, "200 to 300": 15, "300 to 400": 8, "400 to 500": 2, "500 to 600": 6, "over 600": 2}, "percent_of_heat_by_branch": {"1": 12, "2": 24, "3": 31, "4": 8, "5": 4, "6": 1, "7 to 12": 20}, "modes_that_carry_the_most_heat": [{"branch": 3, "at": "q = (0, 1/19, 0)", "equivalent_wavevectors": 2, "frequency_cm-1": 55, "speed_km_per_s": 8.9, "lifetime_ps": 24, "percent_of_heat": 3.0}, {"branch": 3, "at": "q = (1/11, 1/19, −1/9)", "equivalent_wavevectors": 4, "frequency_cm-1": 64, "speed_km_per_s": 7.9, "lifetime_ps": 14, "percent_of_heat": 2.3}, {"branch": 2, "at": "q = (0, 1/19, 1/9)", "equivalent_wavevectors": 4, "frequency_cm-1": 44, "speed_km_per_s": 4.7, "lifetime_ps": 24, "percent_of_heat": 1.5}, {"branch": 3, "at": "q = (1/11, 2/19, −1/9)", "equivalent_wavevectors": 4, "frequency_cm-1": 113, "speed_km_per_s": 8.2, "lifetime_ps": 7.5, "percent_of_heat": 1.0}, {"branch": 3, "at": "q = (0, 0, 1/9)", "equivalent_wavevectors": 2, "frequency_cm-1": 48, "speed_km_per_s": 6.8, "lifetime_ps": 14, "percent_of_heat": 1.0}, {"branch": 3, "at": "q = (1/11, 1/19, 0)", "equivalent_wavevectors": 4, "frequency_cm-1": 67, "speed_km_per_s": 8.2, "lifetime_ps": 5.7, "percent_of_heat": 1.0}, {"branch": 1, "at": "q = (1/11, 0, −1/9)", "equivalent_wavevectors": 2, "frequency_cm-1": 24, "speed_km_per_s": 3.4, "lifetime_ps": 43, "percent_of_heat": 0.8}, {"branch": 3, "at": "q = (0, 1/19, 1/9)", "equivalent_wavevectors": 4, "frequency_cm-1": 67, "speed_km_per_s": 7.8, "lifetime_ps": 4.1, "percent_of_heat": 0.7}], "heat_capacity_weighted_anharmonic_linewidth_percent_of_frequency": 5.8, "that_linewidth_without_four_phonon_scattering_percent": 3.8, "cubic_forces_at_classical_thermal_displacements_percent_of_harmonic": 22, "four_phonon_percent_of_heat_carrying_phonons_scattering": 25, "tunnelling_percent_of_conductivity": 6}, "ground_state": {"method": "r²SCAN+U", "program": "dft", "energy_above_hull_meV_per_atom": 0, "magnetic_order": "antiferromagnetic"}, "notes_on_the_results": {"notes": ["The direction of the lowest principal value lies 8° from c.", "The forces are those of the antiferromagnetic state that was calculated, at 0 K. Its spins or orbitals then have less symmetry than the crystal, so the fit averages the force constants over their domains, and misses the harmonic forces by 2.0%. Heat that the spins carry is left out, and so is their scattering of phonons. That scattering would lower the lattice's part, above all where the spins are disordered. In our test at 300 K, MnF₂, MnO and MnTe, and NiO and Fe₂O₃ with a U, came out at 0.7 to 1.4 times their measured conductivities, but Cr₂O₃ at 3.4 times.", "The conductivity would be 41% higher without four-phonon scattering, and 2% lower in the relaxation-time approximation.", "Our own correction for the longest sound waves, which phono3py's mesh samples poorly, gives 6% of the conductivity.", "The grains' walls are taken to scatter every phonon. The conductivity in grains includes 0.40 W/(m K) of tunnelling, which was calculated again with the walls' scattering added to the modes' widths. The values by axis within one grain include tunnelling.", "Tunnelling isn't calculated again for the mean values without four-phonon scattering and with one isotope of each element, but is held at 0.40 W/(m K).", "By the fitted force constants, the lowest optical mode at Γ is 176 cm⁻¹, moving the atoms mostly along a, with 63% of its kinetic energy on Na and 35% on Mn; and the lowest mode of the waves that double the cell, at q = (0, 0, 1/2), is 88 cm⁻¹, moving the atoms mostly along a, with 74% of its kinetic energy on Mn and 26% on O. A mode can be low because its atoms are heavy, so these shares needn't show which atom is held most loosely.", "At 600 K its phonons are strongly damped. Heat then also shifts their frequencies, which is left out, and can change the value by a third or more.", "A separate calculation of its harmonic spectrum, by frozen waves, found no imaginary mode at its own wavevectors."]}, "run_times": {"this_property": ["Drawing of randomly displaced supercells: 2 s on 4 vCPUs (AMD EPYC).", "r²SCAN+U single point, 70 runs (spin-polarised): from 9 s (40 atoms, 2×2×2 k-mesh) to 23 s (40 atoms, 18 k-points) on 16 vCPUs (AMD EPYC), summing to 15 min.", "r²SCAN+U single point, 74 runs (spin-polarised): from 13 s (24 atoms, 2×2×2 k-mesh) to 35 s (32 atoms, 12 k-points) on 4 vCPUs (AMD EPYC), summing to 29 min.", "PBEsol+U single point, 4 runs (8 atoms, spin-polarised): from 6 s (112 k-points) to 7 s (72 k-points, light settings) on 4 vCPUs (AMD EPYC), summing to 26 s.", "PBEsol+U single point (8 atoms, 468 k-points, spin-polarised): 11 s on 16 vCPUs (AMD EPYC).", "PBEsol+U search for the lowest filling of the orbitals, 2 runs (8 atoms, 40 k-points, spin-polarised, light settings): 3 s each on 4 vCPUs (AMD EPYC).", "PBEsol+U relaxation (8 atoms, 112 k-points, spin-polarised, 5 steps): 8 s on 16 vCPUs (AMD EPYC).", "PBEsol+U single point with band energies, 3 runs (8 atoms, 468 k-points, spin-polarised): from 7 s (bands at 15 k-points) to 13 s (bands at 377 k-points) on 16 vCPUs (AMD EPYC), summing to 31 s.", "PBEsol+U DFPT permittivity and Born charges with their ground state (8 atoms, 192 k-points, further k-points of its own for the field's response, spin-polarised): 24 s on 16 vCPUs (AMD EPYC).", "phono3py and FourPhonon, phonon Boltzmann transport with three-phonon scattering and randomly sampled four-phonon processes, after a fit of force constants to given forces (4 atoms, 3,762 three-phonon q-points): 10 min on 16 vCPUs (AMD EPYC).", "Together these used 9.2 vCPU-hours."]}}